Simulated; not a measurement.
{"formula": "BaSn4Te5", "space_group": "Immm", "property": "Mössbauer parameters", "of": {"nucleus": "119Sn"}, "method": {"name": "r²SCAN+rVV10", "program": "dft", "known_error": "In our tests its isomer shifts missed 27 measured ones by 0.12 mm/s on average, and its splittings were typically a quarter off, and too large for tin(II)."}, "notes": ["The parameters are for atoms at rest. Velocities are for the γ ray of 23.87 keV. The splitting has the sign of eQVzz, for the excited level's tabulated quadrupole moment Q of −132 mb (Stone, IAEA, INDC(NDS)-0833, 2021). A site's number counts its element's sites in the structure's order.", "The isomer shift is against CaSnO₃ or SnO₂, from the density at the nucleus by a straight line that is fitted to the measured shifts of 27 sites. How well it ranks similar crystals hasn't been tested.", "Spin–orbit coupling is left out, which can move the gradients at and beside Sn and Te. In our tests it moved some heavy elements' by next to nothing, and Bi's in Bi₂Se₃ by over half.", "The remaining notes are on the crystal's structure and ground state.", "Without spin–orbit coupling, a narrow gap in r²SCAN+rVV10 of a compound of Sb, Te, Hg or Tl can be too wide as well as too narrow.", "With spin–orbit coupling a gap in r²SCAN+rVV10 is usually too narrow, so it needn't be nearer the real one than the gap without."], "values": {"sites": {"Sn1": {"isomer_shift_mm_per_s": 3.63, "quadrupole_splitting_mm_per_s": -0.1, "Vzz_1e21_V_per_m2": 1.13, "asymmetry": 0.53, "Vzz_axis": "along b (towards a neighbouring Te)"}, "Sn2": {"isomer_shift_mm_per_s": 3.58, "quadrupole_splitting_mm_per_s": -0.22, "Vzz_1e21_V_per_m2": 2.66, "asymmetry": 0.17, "Vzz_axis": "along b (towards a neighbouring Te)"}}, "mean_isomer_shift_mm_per_s": 3.6}, "structure": {"cell": {"a": 4.562, "b": 6.501, "c": 23.077}, "sites": [["Ba", "2a", 0, 0, 0], ["Sn", "4i", 0, 0, 0.2038], ["Sn", "4i", 0, 0, 0.3976], ["Te", "2d", 0.5, 0, 0.5], ["Te", "4j", 0.5, 0, 0.1108], ["Te", "4j", 0.5, 0, 0.3025]], "relaxed_in": "r²SCAN+rVV10", "starting_structure": "a calculated one from the Alexandria database"}, "ground_state": {"method": "r²SCAN+rVV10", "program": "dft", "energy_above_hull_meV_per_atom": 51, "magnetic_order": "none"}, "notes_on_the_results": {"notes": ["By Löwdin's projections, Sn1's valence shell holds 1.90 s and 1.88 p electrons, of which the p orbital along the axis of Vzz holds 0.63 electrons, and the two across it 0.63 each on average; Sn2's valence shell holds 1.90 s and 1.89 p electrons, of which the p orbital along the axis of Vzz holds 0.62 electrons, and the two across it 0.64 each on average. These counts move charge from anions to cations, so they compare only between sites with like neighbours, and to about 0.03 electron. In our tests an imbalance of under 0.2 electron followed the gradient poorly. In a few test crystals an s electron was worth about +3.6 mm/s of shift, and a p electron −0.4."]}, "run_times": {"this_property": ["r²SCAN+rVV10 single point with electric field gradients (10 atoms, 120 k-points): 27 s on 4 vCPUs (AMD EPYC).", "r²SCAN+rVV10 single point (10 atoms, 120 k-points): 38 s on 4 vCPUs (AMD EPYC).", "Together these used 4.3 vCPU-minutes."]}}